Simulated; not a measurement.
{"formula": "La2AgGa4Al3", "space_group": "P-4m2", "property": "plasma frequency and Fermi velocity", "method": {"name": "r²SCAN", "program": "The DFT code and BoltzTraP2 26.3.1", "known_error": "In our tests on 28 metals, its plasma frequencies missed the measured ones by 13% in the median and were mostly too high, most of all in the magnets Fe and FeSn, at 1.7 and 2.6 times the measured."}, "notes": ["BoltzTraP2 interpolated the bands from 4464 irreducible k-points. The sums over the Fermi surface are at 300 K, without spin–orbit coupling. The plasma frequency is Drude's, unscreened. All electrons are taken to have one mean free path λ, which isn't calculated. Correlations that make electrons heavier are left out."], "values": {"plasma_frequency_eV": 3.33, "rms_fermi_velocity_1e5_m_per_s": 5.69, "resistivity_times_mean_free_path_1e-16_ohm_m2": 28.1, "lowest_plasma_frequency_eV": 2.05, "highest_plasma_frequency_eV": 3.82, "resistivity_times_mean_free_path_along_best_axis_1e-16_ohm_m2": 22.5, "resistivity_times_mean_free_path_along_worst_axis_1e-16_ohm_m2": 56.4}, "structure": {"cell": {"a": 4.383, "c": 10.713}, "sites": [["La", "2g", 0, 0.5, 0.2545], ["Ag", "1a", 0, 0, 0], ["Ga", "1c", 0.5, 0.5, 0.5], ["Ga", "1d", 0, 0, 0.5], ["Ga", "2g", 0, 0.5, 0.8629], ["Al", "1b", 0.5, 0.5, 0], ["Al", "2g", 0, 0.5, 0.6305]], "relaxed_in": "r²SCAN", "starting_structure": "a calculated one from the Alexandria database"}, "ground_state": {"method": "r²SCAN", "program": "dft", "energy_above_hull_meV_per_atom": 30, "magnetic_order": "none"}, "notes_on_the_results": {"notes": ["The plasma frequency is 3.82 eV in the ab plane and 2.05 along c, with a root mean square of 3.33. On their own k-mesh, these sums have 0.27 states per eV and atom at the Fermi level.", "The resistivity times λ is 22.5 × 10⁻¹⁶ Ω m² in the ab plane and 56.4 along c, with a harmonic mean of 28.1."]}, "run_times": {"this_property": ["r²SCAN single point with band energies (10 atoms, 256 k-points, bands at 50 k-points): 28 s on 4 vCPUs (AMD EPYC).", "r²SCAN single point with band energies, 12 runs (10 atoms, 256 k-points): from 14 s (bands at 105 k-points) to 51 s (bands at 1,650 k-points) on 16 vCPUs (AMD EPYC), summing to 6.0 min.", "BoltzTraP2, band interpolation and Boltzmann transport, 5 runs (10 atoms, 4 bands): from 2 s (50 irreducible k-points) to 18 s (1,650 irreducible k-points) on 4 vCPUs (Intel Xeon), summing to 33 s.", "BoltzTraP2, band interpolation and Boltzmann transport (10 atoms, 4 bands, 4,464 irreducible k-points): 2.3 min on 32 vCPUs (AMD EPYC).", "Together these used 2.9 vCPU-hours."]}}